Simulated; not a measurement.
{"material": "amorphous Si₆₈Ca₂₀B₁₂ oxynitride with 60% N", "nominal_atomic_percent": {"B": 5.13, "Ca": 8.55, "N": 34.34, "O": 22.89, "Si": 29.08}, "how_its_cells_were_made": "The learned potential PET-MAD-S 1.6 cooled 6 melts of about 99 atoms (starting temperature 3700 to 4200 K) at 100 to 120 K/ps, with its pressure corrected to DFT's, to 45% of their starting temperature, and then to 300 K in a few ps. VASP, in r²SCAN+rVV10 without spin, then relaxed each glass's atoms and volume at 0 K. Springs kept the hot anions from pairing. So fast a quench leaves more disorder than a real glass has, and the composition may really crystallise or unmix.", "caution": "Some of these results are doubtful; see the notes after them.", "cell": "Number 4 of 6. One cell's values scatter about the glass's.", "atoms_in_the_cell": {"B": 5, "Ca": 9, "N": 35, "O": 22, "Si": 29}, "structure": {"method": "A learned potential's quench, last relaxed in r²SCAN+rVV10 by our DFT code.", "cubic_cell_side_angstrom": 10.713, "positions_angstrom": {"B": [[7.24, 4.33, 3.56], [9.07, 7.25, 0.77], [4.62, 0.79, 7.16], [8.11, 8.85, 4.78], [2.51, 0.63, 4.03]], "Ca": [[8.34, 2.15, 1.69], [9.52, 2.6, 8.32], [3.6, 4.0, 5.74], [6.19, 0.46, 3.51], [8.73, 10.08, 9.62], [5.02, 6.82, 2.35], [2.62, 4.87, 0.16], [10.62, 9.92, 4.91], [5.74, 0.22, 0.12]], "N": [[9.39, 7.75, 10.28], [7.0, 8.6, 5.67], [8.12, 3.43, 6.76], [2.93, 7.89, 3.59], [9.08, 5.68, 1.01], [1.08, 2.2, 7.15], [1.11, 0.96, 0.39], [9.14, 7.78, 5.24], [1.66, 0.8, 5.21], [1.62, 8.89, 1.2], [0.9, 9.88, 7.17], [4.87, 4.66, 0.43], [2.8, 6.88, 6.85], [5.98, 4.52, 8.4], [7.7, 3.13, 3.86], [2.69, 8.59, 9.17], [8.42, 7.82, 1.93], [6.68, 6.48, 10.11], [8.78, 5.26, 8.82], [3.84, 0.16, 3.97], [1.8, 1.04, 2.84], [5.64, 10.52, 6.98], [0.32, 7.29, 8.14], [1.34, 6.09, 1.8], [9.76, 5.66, 3.41], [4.27, 8.59, 5.5], [8.44, 9.85, 3.86], [6.92, 5.54, 3.08], [3.59, 10.61, 0.55], [3.36, 3.54, 8.34], [0.26, 3.43, 1.71], [8.19, 7.86, 8.04], [5.35, 2.08, 7.13], [1.64, 3.41, 4.33], [5.36, 7.88, 7.91]], "O": [[4.06, 7.81, 0.67], [7.5, 10.64, 1.53], [7.49, 1.18, 5.55], [5.41, 2.33, 9.84], [1.09, 4.76, 7.56], [2.81, 2.75, 1.5], [7.92, 0.94, 8.2], [0.95, 3.34, 9.7], [9.5, 2.02, 10.48], [9.92, 2.12, 5.13], [7.38, 5.91, 6.42], [6.72, 9.26, 9.85], [3.32, 0.58, 7.45], [5.47, 8.99, 3.05], [0.36, 8.04, 3.52], [6.01, 2.18, 1.61], [4.14, 5.78, 4.7], [0.64, 6.26, 5.53], [7.39, 3.84, 0.17], [0.28, 9.68, 9.71], [3.9, 6.18, 9.26], [9.86, 10.06, 1.4]], "Si": [[3.44, 7.15, 5.18], [3.11, 8.99, 0.21], [4.96, 3.11, 8.43], [1.63, 7.67, 2.44], [0.84, 2.33, 5.37], [6.71, 7.89, 9.05], [0.54, 10.04, 0.59], [7.94, 7.41, 6.42], [9.47, 6.97, 8.82], [8.49, 9.54, 2.22], [1.61, 2.78, 2.76], [1.1, 8.88, 8.51], [8.33, 2.61, 5.34], [5.32, 5.51, 9.74], [6.82, 1.07, 7.05], [7.98, 5.29, 10.37], [3.69, 7.48, 8.27], [1.8, 0.53, 6.89], [1.75, 3.4, 8.2], [1.2, 6.31, 7.06], [5.8, 3.28, 0.46], [2.6, 1.02, 1.27], [4.11, 9.23, 3.89], [5.55, 8.91, 6.51], [10.67, 5.17, 1.98], [7.51, 4.74, 7.57], [8.35, 6.23, 2.58], [10.34, 6.88, 4.45], [0.28, 2.41, 0.22]]}}, "density": {"method": "The volume that VASP's r²SCAN+rVV10 gave after the learned potential's quench.", "known_error": "It was 4% from the measured density (root mean square) in 45 oxide glasses and dense films.", "g_per_cm3": 2.8}, "thermal_conductivity": {"method": "Calculated by the harmonic theory of Allen and Feldman, in r²SCAN+rVV10 without spin, by our plane-wave PAW DFT code. That relaxed the cell's atoms again at its volume, to 0.003 eV/Å, and found its force constants by perturbation theory, at 500 eV and Γ. They were interpolated to 4×4×4 wavevectors, with the long-ranged forces of the Born charges. A mode's diffusivity sums its couplings to the others by the heat flux, and we gave that sum's delta function a Gaussian's standard deviation of 1.6 meV, which is four spacings of the lower half of the modes. The modes have Bose–Einstein statistics, and the structure is frozen at every temperature. Anharmonicity, the long free paths of sound waves, any electrons' heat and a film's interfaces are left out.", "known_error": "It usually reads low, and it failed its check on films. For about 55 bulk oxide glasses at room temperature, it gave a median 0.8 of the measured value, and 0.65 to 1.1 for eight in ten. About a quarter of those were measured as diffusivities, which we multiplied by our own heat capacities. For 19 oxide and nitride films the median was 0.8 too, but that range was 0.5 to 1.6, and it predicted the changes between one laboratory's films no better than assuming none. In–Zn and In–Ga–Zn oxides read 0.45 to 0.75, and no oxide of Hf or Zr could be checked. Other temperatures are nearly unchecked, and the cold values can be much lower still, as Si₃N₄'s was at 100 K.", "at_300_k_w_per_m_k": 1.01, "along_x_y_and_z_at_300_k_w_per_m_k": [1.01, 0.993, 1.02], "by_temperature_w_per_m_k": {"100 K": 0.437, "150 K": 0.653, "200 K": 0.809, "250 K": 0.923, "300 K": 1.01, "400 K": 1.12, "500 K": 1.19, "600 K": 1.23}}, "dielectric_response": {"method": "Perturbation theory in r²SCAN+rVV10 by our DFT code, on a shifted 2×2×2 mesh, with the ions' part from the harmonic modes at Γ. One soft mode can dominate that part in a cell.", "known_error": "These weren't themselves checked against measurements. In 356 oxide cells both constants were a median 2% above those of a method in VASP, whose static constant erred by about 25% against measured oxides. That one was 1.6 to 1.8 times too high for five of nine films with much La or Zr, and only 0.4 to 0.6 of the four highest measured constants, those of Nb₂O₅, SrTa₂O₆, LaLuO₃ and a bismuth borate.", "electronic_dielectric_constant": 3.38, "static_dielectric_constant": 8.94, "mean_born_charges_e": {"B": 1.85, "Ca": 2.46, "N": -2.27, "O": -1.98, "Si": 3.17}}, "notes_on_the_results": {"caution": ["In this cell, as last relaxed in r²SCAN+rVV10 by our DFT code, boron has only two neighbours within 2 Å at 1 of 5 sites. The learned potential's fast quench often leaves such atoms, which a real glass needn't have. In r²SCAN+rVV10, cells with them typically have a harmonic mode at 1,800 to 2,100 cm⁻¹, which cells without them lack."]}, "run_times": ["r²SCAN+rVV10 relaxation, perturbation theory with a field and Allen–Feldman sums in our DFT code (100 atoms): 382 s on 16 vCPUs (AMD EPYC)."]}